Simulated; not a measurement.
{"material": "amorphous Sc₀.₈Si₀.₂O₁.₁₆N₀.₂₉ on GaN", "family": "amorphous insulators on GaN and silicon carbide", "design": {"channel": "GaN", "host": "Sc", "guest": "Si", "share": 0.2, "nitrogen": 0.2}, "what": "one periodic stack of amorphous Sc₀.₈Si₀.₂O₁.₁₆N₀.₂₉ and GaN(0001), with two interfaces", "formula": "Ga120Sc40H18N136O65Si10", "method": "Quenched from the melt with the learned potential PET-MAD, and partly relaxed in r²SCAN with the channel's inner planes held. The barriers use this stack's line-up, HSE06 edges for the channel, and dielectric-dependent PBE0 edges for the vibrating glass. The channel is two mirrored halves, whose backs are capped with hydrogen and face each other across a gap.", "check_against_measurements": {"summary": "Barriers for holes were compared with 18 photoemission values from three groups, mostly of simple oxides on GaN. A change of insulator within one group's values was 0.63 eV off, against 1.03 eV for predicting no change, but among the metal oxides alone it was hardly better than predicting no change. Barriers for electrons failed the same check (1.6 eV off, no better than no change), and oxynitrides, the interface's own dipole and the other properties are unchecked.", "properties": {"barrier for holes": {"bar": "missed, with an error in a change of 0.63 eV, where 0.5 was allowed and predicting no change gives 1.03", "least_change_taken_as_resolved": "0.65 eV"}}, "failed": {"barrier for electrons": "an error in a change of 1.63 eV, against a bar of 0.50 and 1.60 for predicting no change"}}, "known_limit": "Against 12 measured cases on GaN and SiC, ten of this method's conduction edges were within about 0.8 eV, as often high as low. MgO's was about 3 eV too low, and that of an oxide of Al and Ti 1.5 eV too high. So a change in the barrier for electrons between insulators was no better than predicting none.", "caveats": ["By our own rule, a cell is partly crystallised if its cations' strongest Bragg peak is over half a perfect crystal's. Glassy ones have 0.15 to 0.4 of it, and some lie between.", "The hybrid's gaps of these glasses can miss those of real films by about 2 eV either way. Silica's is 9.9 eV against a measured 8.9 (Afanas'ev and Stesmans, 2000), and MgO's barriers on GaN are 2.3 eV for holes and 0.1 for electrons, against a measured 1.2 and 2.8 (Supardan and colleagues, 2019)."], "quench_ps": 13.8, "partly_crystallised": false, "strongest_bragg_peak_of_the_cations": 0.211, "barriers_ev": {"electrons": 2.086, "holes": -0.391}, "r2scan_gap_at_one_k_point_ev": 1.469, "largest_force_left_ev_angstrom": 0.35, "structure_from_learned_potential": {"lattice_angstrom": [[9.567, 5.524, 0.0], [-9.567, 5.524, 0.0], [0.0, 0.0, 46.975]], "sites_fractional": [["Ga", 0.0045, 0.5015, 0.594], ["Ga", 0.1708, 0.8302, 0.5979], ["Ga", 0.0069, 0.0025, 0.5965], ["Ga", 0.1731, 0.3376, 0.5986], ["Ga", 0.3409, 0.6712, 0.5947], ["Ga", 0.3364, 0.1689, 0.5979], ["Ga", 0.5053, 0.5016, 0.5976], ["Ga", 0.6694, 0.8357, 0.5967], ["Ga", 0.5044, 0.003, 0.5968], ["Ga", 0.6703, 0.3354, 0.5984], ["Ga", 0.8355, 0.6659, 0.5962], ["Ga", 0.8395, 0.1706, 0.5959], ["N", 0.1728, 0.6683, 0.582], ["N", 0.3351, 0.0006, 0.5841], ["N", 0.1711, 0.1714, 0.5838], ["N", 0.3393, 0.5021, 0.5844], ["N", 0.5047, 0.8376, 0.5827], ["N", 0.5024, 0.3346, 0.5839], ["N", 0.6693, 0.6685, 0.5836], ["N", 0.8382, 0.0017, 0.5835], ["N", 0.6709, 0.1696, 0.5837], ["N", 0.837, 0.5008, 0.5829], ["N", 0.0042, 0.8329, 0.5842], ["N", 0.0074, 0.335, 0.583], ["Ga", 0.1675, 0.6676, 0.5411], ["Ga", 0.3333, 0.0001, 0.5423], ["Ga", 0.1676, 0.1677, 0.5422], ["Ga", 0.334, 0.4995, 0.5421], ["Ga", 0.5009, 0.8344, 0.5414], ["Ga", 0.5002, 0.3332, 0.5423], ["Ga", 0.6667, 0.6667, 0.5419], ["Ga", 0.834, 0.0001, 0.5419], ["Ga", 0.667, 0.1674, 0.542], ["Ga", 0.8331, 0.4996, 0.5416], ["Ga", 0.0007, 0.8331, 0.5421], ["Ga", 0.0014, 0.3332, 0.5415], ["N", 0.0, 0.5, 0.5284], ["N", 0.1667, 0.8333, 0.5284], ["N", 0.0, 0.0, 0.5284], ["N", 0.1667, 0.3333, 0.5284], ["N", 0.3333, 0.6667, 0.5284], ["N", 0.3333, 0.1667, 0.5284], ["N", 0.5, 0.5, 0.5284], ["N", 0.6667, 0.8333, 0.5284], ["N", 0.5, 0.0, 0.5284], ["N", 0.6667, 0.3333, 0.5284], ["N", 0.8333, 0.6667, 0.5284], ["N", 0.8333, 0.1667, 0.5284], ["Ga", 0.0, 0.5, 0.4867], ["Ga", 0.1667, 0.8333, 0.4867], ["Ga", 0.0, 0.0, 0.4867], ["Ga", 0.1667, 0.3333, 0.4867], ["Ga", 0.3333, 0.6667, 0.4867], ["Ga", 0.3333, 0.1667, 0.4867], ["Ga", 0.5, 0.5, 0.4867], ["Ga", 0.6667, 0.8333, 0.4867], ["Ga", 0.5, 0.0, 0.4867], ["Ga", 0.6667, 0.3333, 0.4867], ["Ga", 0.8333, 0.6667, 0.4867], ["Ga", 0.8333, 0.1667, 0.4867], ["N", 0.1667, 0.6667, 0.4731], ["N", 0.3333, 1.0, 0.4731], ["N", 0.1667, 0.1667, 0.4731], ["N", 0.3333, 0.5, 0.4731], ["N", 0.5, 0.8333, 0.4731], ["N", 0.5, 0.3333, 0.4731], ["N", 0.6667, 0.6667, 0.4731], ["N", 0.8333, 1.0, 0.4731], ["N", 0.6667, 0.1667, 0.4731], ["N", 0.8333, 0.5, 0.4731], ["N", 0.0, 0.8333, 0.4731], ["N", 1.0, 0.3333, 0.4731], ["Ga", 0.1667, 0.6667, 0.4314], ["Ga", 0.3333, 1.0, 0.4314], ["Ga", 0.1667, 0.1667, 0.4314], ["Ga", 0.3333, 0.5, 0.4314], ["Ga", 0.5, 0.8333, 0.4314], ["Ga", 0.5, 0.3333, 0.4314], ["Ga", 0.6667, 0.6667, 0.4314], ["Ga", 0.8333, 1.0, 0.4314], ["Ga", 0.6667, 0.1667, 0.4314], ["Ga", 0.8333, 0.5, 0.4314], ["Ga", 0.0, 0.8333, 0.4314], ["Ga", 1.0, 0.3333, 0.4314], ["N", 0.0, 0.5, 0.4178], ["N", 0.1667, 0.8333, 0.4178], ["N", 0.0, 0.0, 0.4178], ["N", 0.1667, 0.3333, 0.4178], ["N", 0.3333, 0.6667, 0.4178], ["N", 0.3333, 0.1667, 0.4178], ["N", 0.5, 0.5, 0.4178], ["N", 0.6667, 0.8333, 0.4178], ["N", 0.5, 0.0, 0.4178], ["N", 0.6667, 0.3333, 0.4178], ["N", 0.8333, 0.6667, 0.4178], ["N", 0.8333, 0.1667, 0.4178], ["Ga", 0.0, 0.5, 0.3761], ["Ga", 0.1667, 0.8333, 0.3761], ["Ga", 0.0, 0.0, 0.3761], ["Ga", 0.1667, 0.3333, 0.3761], ["Ga", 0.3333, 0.6667, 0.3761], ["Ga", 0.3333, 0.1667, 0.3761], ["Ga", 0.5, 0.5, 0.3761], ["Ga", 0.6667, 0.8333, 0.3761], ["Ga", 0.5, 0.0, 0.3761], ["Ga", 0.6667, 0.3333, 0.3761], ["Ga", 0.8333, 0.6667, 0.3761], ["Ga", 0.8333, 0.1667, 0.3761], ["N", 0.1667, 0.6667, 0.3625], ["N", 0.3333, 1.0, 0.3625], ["N", 0.1667, 0.1667, 0.3625], ["N", 0.3333, 0.5, 0.3625], ["N", 0.5, 0.8333, 0.3625], ["N", 0.5, 0.3333, 0.3625], ["N", 0.6667, 0.6667, 0.3625], ["N", 0.8333, 1.0, 0.3625], ["N", 0.6667, 0.1667, 0.3625], ["N", 0.8333, 0.5, 0.3625], ["N", 0.0, 0.8333, 0.3625], ["N", 1.0, 0.3333, 0.3625], ["H", 0.3333, 1.0, 0.3408], ["H", 0.1667, 0.1667, 0.3408], ["H", 0.3333, 0.5, 0.3408], ["H", 0.5, 0.8333, 0.3408], ["H", 0.6667, 0.6667, 0.3408], ["H", 0.6667, 0.1667, 0.3408], ["H", 0.8333, 0.5, 0.3408], ["H", 0.0, 0.8333, 0.3408], ["H", 1.0, 0.3333, 0.3408], ["Ga", 0.9966, 0.4978, 0.9996], ["Ga", 0.1631, 0.8314, 0.9977], ["Ga", 0.9982, 0.0002, 0.0008], ["Ga", 0.1668, 0.3341, 0.0073], ["Ga", 0.333, 0.6675, 0.9989], ["Ga", 0.3373, 0.1686, 0.998], ["Ga", 0.5046, 0.5049, 0.9985], ["Ga", 0.6688, 0.8375, 0.9975], ["Ga", 0.5002, 0.9973, 0.0065], ["Ga", 0.6605, 0.3286, 0.9979], ["Ga", 0.8326, 0.6683, 0.0002], ["Ga", 0.8362, 0.1668, 0.0025], ["N", 0.1652, 0.6664, 0.0125], ["N", 0.3309, 0.9979, 0.0124], ["N", 0.1703, 0.1672, 0.0129], ["N", 0.3353, 0.5023, 0.013], ["N", 0.4975, 0.8297, 0.0142], ["N", 0.4988, 0.3348, 0.0131], ["N", 0.6679, 0.6715, 0.0137], ["N", 0.8334, 0.9999, 0.015], ["N", 0.6661, 0.1665, 0.0141], ["N", 0.8288, 0.4961, 0.0127], ["N", 0.0019, 0.8341, 0.0136], ["N", 0.0021, 0.3371, 0.0155], ["Ga", 0.1666, 0.6669, 0.0545], ["Ga", 0.3312, 0.9993, 0.0553], ["Ga", 0.1672, 0.1649, 0.0558], ["Ga", 0.3361, 0.5023, 0.0557], ["Ga", 0.5005, 0.8315, 0.0559], ["Ga", 0.5002, 0.334, 0.0546], ["Ga", 0.6673, 0.6678, 0.0548], ["Ga", 0.8327, 0.9988, 0.0557], ["Ga", 0.6676, 0.1684, 0.0561], ["Ga", 0.8324, 0.4995, 0.0547], ["Ga", 0.0001, 0.8327, 0.0551], ["Ga", 0.9993, 0.3344, 0.0568], ["N", 0.0, 0.5, 0.0689], ["N", 0.1667, 0.8333, 0.0689], ["N", 0.0, 0.0, 0.0689], ["N", 0.1667, 0.3333, 0.0689], ["N", 0.3333, 0.6667, 0.0689], ["N", 0.3333, 0.1667, 0.0689], ["N", 0.5, 0.5, 0.0689], ["N", 0.6667, 0.8333, 0.0689], ["N", 0.5, 0.0, 0.0689], ["N", 0.6667, 0.3333, 0.0689], ["N", 0.8333, 0.6667, 0.0689], ["N", 0.8333, 0.1667, 0.0689], ["Ga", 0.0, 0.5, 0.1106], ["Ga", 0.1667, 0.8333, 0.1106], ["Ga", 0.0, 0.0, 0.1106], ["Ga", 0.1667, 0.3333, 0.1106], ["Ga", 0.3333, 0.6667, 0.1106], ["Ga", 0.3333, 0.1667, 0.1106], ["Ga", 0.5, 0.5, 0.1106], ["Ga", 0.6667, 0.8333, 0.1106], ["Ga", 0.5, 0.0, 0.1106], ["Ga", 0.6667, 0.3333, 0.1106], ["Ga", 0.8333, 0.6667, 0.1106], ["Ga", 0.8333, 0.1667, 0.1106], ["N", 0.1667, 0.6667, 0.1242], ["N", 0.3333, 1.0, 0.1242], ["N", 0.1667, 0.1667, 0.1242], ["N", 0.3333, 0.5, 0.1242], ["N", 0.5, 0.8333, 0.1242], ["N", 0.5, 0.3333, 0.1242], ["N", 0.6667, 0.6667, 0.1242], ["N", 0.8333, 1.0, 0.1242], ["N", 0.6667, 0.1667, 0.1242], ["N", 0.8333, 0.5, 0.1242], ["N", 0.0, 0.8333, 0.1242], ["N", 1.0, 0.3333, 0.1242], ["Ga", 0.1667, 0.6667, 0.1659], ["Ga", 0.3333, 1.0, 0.1659], ["Ga", 0.1667, 0.1667, 0.1659], ["Ga", 0.3333, 0.5, 0.1659], ["Ga", 0.5, 0.8333, 0.1659], ["Ga", 0.5, 0.3333, 0.1659], ["Ga", 0.6667, 0.6667, 0.1659], ["Ga", 0.8333, 1.0, 0.1659], ["Ga", 0.6667, 0.1667, 0.1659], ["Ga", 0.8333, 0.5, 0.1659], ["Ga", 0.0, 0.8333, 0.1659], ["Ga", 1.0, 0.3333, 0.1659], ["N", 0.0, 0.5, 0.1795], ["N", 0.1667, 0.8333, 0.1795], ["N", 0.0, 0.0, 0.1795], ["N", 0.1667, 0.3333, 0.1795], ["N", 0.3333, 0.6667, 0.1795], ["N", 0.3333, 0.1667, 0.1795], ["N", 0.5, 0.5, 0.1795], ["N", 0.6667, 0.8333, 0.1795], ["N", 0.5, 0.0, 0.1795], ["N", 0.6667, 0.3333, 0.1795], ["N", 0.8333, 0.6667, 0.1795], ["N", 0.8333, 0.1667, 0.1795], ["Ga", 0.0, 0.5, 0.2212], ["Ga", 0.1667, 0.8333, 0.2212], ["Ga", 0.0, 0.0, 0.2212], ["Ga", 0.1667, 0.3333, 0.2212], ["Ga", 0.3333, 0.6667, 0.2212], ["Ga", 0.3333, 0.1667, 0.2212], ["Ga", 0.5, 0.5, 0.2212], ["Ga", 0.6667, 0.8333, 0.2212], ["Ga", 0.5, 0.0, 0.2212], ["Ga", 0.6667, 0.3333, 0.2212], ["Ga", 0.8333, 0.6667, 0.2212], ["Ga", 0.8333, 0.1667, 0.2212], ["N", 0.1667, 0.6667, 0.2348], ["N", 0.3333, 1.0, 0.2348], ["N", 0.1667, 0.1667, 0.2348], ["N", 0.3333, 0.5, 0.2348], ["N", 0.5, 0.8333, 0.2348], ["N", 0.5, 0.3333, 0.2348], ["N", 0.6667, 0.6667, 0.2348], ["N", 0.8333, 1.0, 0.2348], ["N", 0.6667, 0.1667, 0.2348], ["N", 0.8333, 0.5, 0.2348], ["N", 0.0, 0.8333, 0.2348], ["N", 1.0, 0.3333, 0.2348], ["H", 0.3333, 1.0, 0.2565], ["H", 0.1667, 0.1667, 0.2565], ["H", 0.3333, 0.5, 0.2565], ["H", 0.5, 0.8333, 0.2565], ["H", 0.6667, 0.6667, 0.2565], ["H", 0.6667, 0.1667, 0.2565], ["H", 0.8333, 0.5, 0.2565], ["H", 0.0, 0.8333, 0.2565], ["H", 1.0, 0.3333, 0.2565], ["O", 0.1627, 0.837, 0.7384], ["O", 0.5943, 0.6407, 0.8589], ["O", 0.2381, 0.6891, 0.77], ["Sc", 0.0547, 0.119, 0.7782], ["Sc", 0.9285, 0.5667, 0.8829], ["Sc", 0.6244, 0.5173, 0.8301], ["Sc", 0.8264, 0.3155, 0.9383], ["O", 0.1419, 0.8103, 0.9577], ["O", 0.8209, 0.5826, 0.8489], ["Si", 0.6722, 0.4997, 0.6483], ["Sc", 0.1596, 0.6948, 0.7096], ["Sc", 0.241, 0.6992, 0.8212], ["O", 0.5202, 0.1464, 0.6866], ["Sc", 0.8282, 0.5363, 0.7651], ["N", 0.3468, 0.874, 0.6903], ["O", 0.9943, 0.6678, 0.6873], ["O", 0.4528, 0.4969, 0.8082], ["Sc", 0.3319, 0.9963, 0.6577], ["Sc", 0.8, 0.8476, 0.7622], ["N", 0.3984, 0.1129, 0.7333], ["N", 0.1486, 0.2469, 0.8141], ["O", 0.5315, 0.9533, 0.7307], ["N", 0.5568, 0.7554, 0.7593], ["N", 0.6577, 0.8669, 0.959], ["N", 0.2876, 0.9188, 0.793], ["Sc", 0.0701, 0.4597, 0.7642], ["O", 0.5238, 0.5307, 0.9602], ["O", 0.8872, 0.8642, 0.8473], ["O", 0.2928, 0.6447, 0.8587], ["N", 0.3134, 0.3467, 0.6923], ["O", 0.0112, 0.0009, 0.636], ["O", 0.3218, 0.5061, 0.9014], ["Sc", 0.84, 0.4692, 0.7051], ["N", 0.6741, 0.3555, 0.638], ["Sc", 0.4701, 0.869, 0.7784], ["Sc", 0.6885, 0.1938, 0.6598], ["O", 0.5121, 0.8194, 0.9004], ["O", 0.4842, 0.0982, 0.9159], ["Si", 0.5756, 0.8269, 0.7261], ["Si", 0.4437, 0.0164, 0.7117], ["N", 0.4519, 0.8355, 0.8212], ["O", 0.6725, 0.5078, 0.6836], ["Sc", 0.6824, 0.5131, 0.9391], ["Sc", 0.4805, 0.4817, 0.8902], ["O", 0.1985, 0.2097, 0.7442], ["Sc", 0.5422, 0.5685, 0.7716], ["N", 0.6445, 0.3089, 0.9576], ["O", 0.9526, 0.7323, 0.9012], ["O", 0.9923, 0.9999, 0.9621], ["Sc", 0.5145, 0.7706, 0.8575], ["Sc", 0.8402, 0.9935, 0.6564], ["Sc", 0.158, 0.6497, 0.9416], ["O", 0.124, 0.4841, 0.81], ["O", 0.0472, 0.5122, 0.6327], ["O", 0.8379, 0.6724, 0.9607], ["O", 0.3176, 0.1544, 0.637], ["Si", 0.1818, 0.6522, 0.6468], ["N", 0.6803, 0.3773, 0.7361], ["O", 0.7975, 0.4451, 0.9108], ["O", 0.9961, 0.9578, 0.7501], ["Sc", 0.8702, 0.0274, 0.837], ["Sc", 0.5523, 0.2204, 0.7667], ["O", 0.997, 0.1643, 0.6825], ["O", 0.7507, 0.9217, 0.7254], ["Sc", 0.858, 0.1463, 0.7133], ["O", 0.8456, 0.0047, 0.7939], ["O", 0.0111, 0.7007, 0.784], ["O", 0.9094, 0.234, 0.8285], ["Sc", 0.8132, 0.1934, 0.789], ["O", 0.4449, 0.4272, 0.7402], ["Sc", 0.0117, 0.344, 0.6616], ["O", 0.8137, 0.6459, 0.6363], ["Sc", 0.999, 0.814, 0.6615], ["Sc", 0.9811, 0.8412, 0.9387], ["Sc", 0.8352, 0.024, 0.9413], ["O", 0.0774, 0.9634, 0.8066], ["O", 0.5295, 0.5117, 0.6387], ["O", 0.9442, 0.2228, 0.7546], ["O", 0.8663, 0.3932, 0.7822], ["O", 0.2106, 0.4545, 0.7364], ["O", 0.3294, 0.6676, 0.9591], ["Sc", 0.1814, 0.1775, 0.6629], ["Sc", 0.3661, 0.5181, 0.6682], ["O", 0.3537, 0.154, 0.9594], ["Si", 0.169, 0.7927, 0.7711], ["O", 0.5064, 0.0091, 0.6366], ["O", 0.1657, 0.0018, 0.6834], ["O", 0.1838, 0.5698, 0.6769], ["O", 0.1143, 0.3816, 0.8628], ["Sc", 0.9301, 0.7488, 0.8213], ["O", 0.7912, 0.1498, 0.9136], ["N", 0.3263, 0.086, 0.8402], ["O", 0.1266, 0.7939, 0.8377], ["O", 0.8535, 0.8439, 0.6792], ["O", 0.4868, 0.3257, 0.9144], ["O", 0.8692, 0.1958, 0.965], ["O", 0.8559, 0.1876, 0.6354], ["O", 0.8807, 0.9184, 0.912], ["O", 0.4727, 0.36, 0.8573], ["Sc", 0.799, 0.7703, 0.8838], ["O", 0.5806, 0.132, 0.8618], ["O", 0.6997, 0.958, 0.8597], ["O", 0.999, 0.4889, 0.9599], ["N", 0.8541, 0.3084, 0.6888], ["O", 0.1924, 0.3509, 0.6392], ["O", 0.6622, 0.8532, 0.6354], ["O", 0.3392, 0.6773, 0.6357], ["Sc", 0.4929, 0.0442, 0.8243], ["Si", 0.4893, 0.2141, 0.9389], ["Sc", 0.5165, 0.7062, 0.9367], ["Sc", 0.5101, 0.3174, 0.711], ["Sc", 0.1755, 0.0238, 0.7274], ["Si", 0.2054, 0.9517, 0.821], ["O", 0.6394, 0.6296, 0.912], ["Sc", 0.3504, 0.2826, 0.8206], ["Si", 0.2825, 0.3632, 0.7283], ["O", 0.7547, 0.6663, 0.7404], ["O", 0.9922, 0.5432, 0.7355], ["Si", 0.0816, 0.3409, 0.8283], ["O", 0.5322, 0.3165, 0.8001], ["O", 0.7415, 0.6421, 0.7952], ["N", 0.172, 0.7999, 0.6385], ["O", 0.1102, 0.5634, 0.9004], ["Sc", 0.6193, 0.0304, 0.8938], ["Sc", 0.5204, 0.8576, 0.6638], ["N", 0.5225, 0.7177, 0.696], ["Sc", 0.4481, 0.1813, 0.877], ["Sc", 0.7075, 0.6998, 0.7018], ["O", 0.6955, 0.0226, 0.6799], ["N", 0.6042, 0.0876, 0.7866], ["Si", 0.2102, 0.5213, 0.8817]]}, "structure_after_r2scan": {"lattice_angstrom": [[9.567, 5.524, 0.0], [-9.567, 5.524, 0.0], [0.0, 0.0, 46.975]], "sites_fractional": [["Ga", 0.0017, 0.4995, 0.5943], ["Ga", 0.1674, 0.8276, 0.5983], ["Ga", 0.0037, 0.0007, 0.5969], ["Ga", 0.1695, 0.3351, 0.5989], ["Ga", 0.3376, 0.669, 0.5952], ["Ga", 0.3334, 0.167, 0.5983], ["Ga", 0.5024, 0.4996, 0.5978], ["Ga", 0.6663, 0.8338, 0.597], ["Ga", 0.501, 0.0005, 0.5972], ["Ga", 0.6672, 0.3333, 0.5985], ["Ga", 0.8324, 0.6636, 0.5968], ["Ga", 0.8364, 0.1687, 0.5963], ["N", 0.1703, 0.6663, 0.5821], ["N", 0.3322, 0.9987, 0.5843], ["N", 0.1683, 0.1694, 0.5839], ["N", 0.3367, 0.5004, 0.5845], ["N", 0.5015, 0.8353, 0.5829], ["N", 0.4993, 0.3328, 0.5839], ["N", 0.6669, 0.6669, 0.5837], ["N", 0.8353, 0.0001, 0.5837], ["N", 0.6679, 0.1674, 0.5838], ["N", 0.8347, 0.4994, 0.583], ["N", 0.001, 0.8309, 0.5844], ["N", 0.0043, 0.3331, 0.5831], ["Ga", 0.1673, 0.6674, 0.5413], ["Ga", 0.333, 0.9999, 0.5426], ["Ga", 0.1673, 0.1675, 0.5424], ["Ga", 0.3337, 0.4994, 0.5423], ["Ga", 0.5005, 0.8342, 0.5417], ["Ga", 0.4997, 0.333, 0.5425], ["Ga", 0.6665, 0.6666, 0.5421], ["Ga", 0.8337, 0.0, 0.5422], ["Ga", 0.6667, 0.1671, 0.5423], ["Ga", 0.8329, 0.4996, 0.5418], ["Ga", 0.0003, 0.8328, 0.5424], ["Ga", 0.001, 0.3329, 0.5418], ["N", 0.0, 0.5, 0.5284], ["N", 0.1667, 0.8333, 0.5284], ["N", 0.0, 0.0, 0.5284], ["N", 0.1667, 0.3333, 0.5284], ["N", 0.3333, 0.6667, 0.5284], ["N", 0.3333, 0.1667, 0.5284], ["N", 0.5, 0.5, 0.5284], ["N", 0.6667, 0.8333, 0.5284], ["N", 0.5, 0.0, 0.5284], ["N", 0.6667, 0.3333, 0.5284], ["N", 0.8333, 0.6667, 0.5284], ["N", 0.8333, 0.1667, 0.5284], ["Ga", 0.0, 0.5, 0.4867], ["Ga", 0.1667, 0.8333, 0.4867], ["Ga", 0.0, 0.0, 0.4867], ["Ga", 0.1667, 0.3333, 0.4867], ["Ga", 0.3333, 0.6667, 0.4867], ["Ga", 0.3333, 0.1667, 0.4867], ["Ga", 0.5, 0.5, 0.4867], ["Ga", 0.6667, 0.8333, 0.4867], ["Ga", 0.5, 0.0, 0.4867], ["Ga", 0.6667, 0.3333, 0.4867], ["Ga", 0.8333, 0.6667, 0.4867], ["Ga", 0.8333, 0.1667, 0.4867], ["N", 0.1667, 0.6667, 0.4731], ["N", 0.3333, 1.0, 0.4731], ["N", 0.1667, 0.1667, 0.4731], ["N", 0.3333, 0.5, 0.4731], ["N", 0.5, 0.8333, 0.4731], ["N", 0.5, 0.3333, 0.4731], ["N", 0.6667, 0.6667, 0.4731], ["N", 0.8333, 1.0, 0.4731], ["N", 0.6667, 0.1667, 0.4731], ["N", 0.8333, 0.5, 0.4731], ["N", 0.0, 0.8333, 0.4731], ["N", 1.0, 0.3333, 0.4731], ["Ga", 0.1667, 0.6667, 0.4314], ["Ga", 0.3333, 1.0, 0.4314], ["Ga", 0.1667, 0.1667, 0.4314], ["Ga", 0.3333, 0.5, 0.4314], ["Ga", 0.5, 0.8333, 0.4314], ["Ga", 0.5, 0.3333, 0.4314], ["Ga", 0.6667, 0.6667, 0.4314], ["Ga", 0.8333, 1.0, 0.4314], ["Ga", 0.6667, 0.1667, 0.4314], ["Ga", 0.8333, 0.5, 0.4314], ["Ga", 0.0, 0.8333, 0.4314], ["Ga", 1.0, 0.3333, 0.4314], ["N", 0.0, 0.5, 0.4178], ["N", 0.1667, 0.8333, 0.4178], ["N", 0.0, 0.0, 0.4178], ["N", 0.1667, 0.3333, 0.4178], ["N", 0.3333, 0.6667, 0.4178], ["N", 0.3333, 0.1667, 0.4178], ["N", 0.5, 0.5, 0.4178], ["N", 0.6667, 0.8333, 0.4178], ["N", 0.5, 0.0, 0.4178], ["N", 0.6667, 0.3333, 0.4178], ["N", 0.8333, 0.6667, 0.4178], ["N", 0.8333, 0.1667, 0.4178], ["Ga", 0.0, 0.5, 0.3761], ["Ga", 0.1667, 0.8333, 0.3761], ["Ga", 0.0, 0.0, 0.3761], ["Ga", 0.1667, 0.3333, 0.3761], ["Ga", 0.3333, 0.6667, 0.3761], ["Ga", 0.3333, 0.1667, 0.3761], ["Ga", 0.5, 0.5, 0.3761], ["Ga", 0.6667, 0.8333, 0.3761], ["Ga", 0.5, 0.0, 0.3761], ["Ga", 0.6667, 0.3333, 0.3761], ["Ga", 0.8333, 0.6667, 0.3761], ["Ga", 0.8333, 0.1667, 0.3761], ["N", 0.1667, 0.6667, 0.3625], ["N", 0.3333, 1.0, 0.3625], ["N", 0.1667, 0.1667, 0.3625], ["N", 0.3333, 0.5, 0.3625], ["N", 0.5, 0.8333, 0.3625], ["N", 0.5, 0.3333, 0.3625], ["N", 0.6667, 0.6667, 0.3625], ["N", 0.8333, 1.0, 0.3625], ["N", 0.6667, 0.1667, 0.3625], ["N", 0.8333, 0.5, 0.3625], ["N", 0.0, 0.8333, 0.3625], ["N", 1.0, 0.3333, 0.3625], ["H", 0.3333, 1.0, 0.3408], ["H", 0.1667, 0.1667, 0.3408], ["H", 0.3333, 0.5, 0.3408], ["H", 0.5, 0.8333, 0.3408], ["H", 0.6667, 0.6667, 0.3408], ["H", 0.6667, 0.1667, 0.3408], ["H", 0.8333, 0.5, 0.3408], ["H", 0.0, 0.8333, 0.3408], ["H", 1.0, 0.3333, 0.3408], ["Ga", 0.9956, 0.4982, 0.9997], ["Ga", 0.1604, 0.8305, 0.9967], ["Ga", 0.9965, 0.9993, 0.0002], ["Ga", 0.1654, 0.3335, 0.0067], ["Ga", 0.3304, 0.6672, 0.9991], ["Ga", 0.3371, 0.1678, 0.9981], ["Ga", 0.503, 0.5049, 0.9985], ["Ga", 0.6675, 0.8374, 0.9976], ["Ga", 0.5003, 0.9965, 0.0052], ["Ga", 0.6594, 0.3297, 0.998], ["Ga", 0.8308, 0.6682, 0.9995], ["Ga", 0.8351, 0.1678, 0.0024], ["N", 0.1635, 0.667, 0.0127], ["N", 0.33, 0.9961, 0.0123], ["N", 0.1692, 0.1667, 0.0128], ["N", 0.3333, 0.502, 0.0132], ["N", 0.4957, 0.8289, 0.0144], ["N", 0.4974, 0.3348, 0.0134], ["N", 0.6673, 0.6713, 0.0138], ["N", 0.8332, 0.0009, 0.0149], ["N", 0.6647, 0.1664, 0.0141], ["N", 0.8282, 0.4971, 0.0128], ["N", 0.0004, 0.8336, 0.0133], ["N", 0.0019, 0.3377, 0.0155], ["Ga", 0.1663, 0.6673, 0.0543], ["Ga", 0.3311, 0.9987, 0.0548], ["Ga", 0.167, 0.1649, 0.0554], ["Ga", 0.3357, 0.5022, 0.0554], ["Ga", 0.5002, 0.8317, 0.0556], ["Ga", 0.5001, 0.3341, 0.0545], ["Ga", 0.6674, 0.6679, 0.0546], ["Ga", 0.8326, 0.9989, 0.0554], ["Ga", 0.667, 0.168, 0.0558], ["Ga", 0.8321, 0.4998, 0.0544], ["Ga", 0.9998, 0.8325, 0.0546], ["Ga", 0.9994, 0.3346, 0.0566], ["N", 0.0, 0.5, 0.0689], ["N", 0.1667, 0.8333, 0.0689], ["N", 0.0, 0.0, 0.0689], ["N", 0.1667, 0.3333, 0.0689], ["N", 0.3333, 0.6667, 0.0689], ["N", 0.3333, 0.1667, 0.0689], ["N", 0.5, 0.5, 0.0689], ["N", 0.6667, 0.8333, 0.0689], ["N", 0.5, 0.0, 0.0689], ["N", 0.6667, 0.3333, 0.0689], ["N", 0.8333, 0.6667, 0.0689], ["N", 0.8333, 0.1667, 0.0689], ["Ga", 0.0, 0.5, 0.1106], ["Ga", 0.1667, 0.8333, 0.1106], ["Ga", 0.0, 0.0, 0.1106], ["Ga", 0.1667, 0.3333, 0.1106], ["Ga", 0.3333, 0.6667, 0.1106], ["Ga", 0.3333, 0.1667, 0.1106], ["Ga", 0.5, 0.5, 0.1106], ["Ga", 0.6667, 0.8333, 0.1106], ["Ga", 0.5, 0.0, 0.1106], ["Ga", 0.6667, 0.3333, 0.1106], ["Ga", 0.8333, 0.6667, 0.1106], ["Ga", 0.8333, 0.1667, 0.1106], ["N", 0.1667, 0.6667, 0.1242], ["N", 0.3333, 1.0, 0.1242], ["N", 0.1667, 0.1667, 0.1242], ["N", 0.3333, 0.5, 0.1242], ["N", 0.5, 0.8333, 0.1242], ["N", 0.5, 0.3333, 0.1242], ["N", 0.6667, 0.6667, 0.1242], ["N", 0.8333, 1.0, 0.1242], ["N", 0.6667, 0.1667, 0.1242], ["N", 0.8333, 0.5, 0.1242], ["N", 0.0, 0.8333, 0.1242], ["N", 1.0, 0.3333, 0.1242], ["Ga", 0.1667, 0.6667, 0.1659], ["Ga", 0.3333, 1.0, 0.1659], ["Ga", 0.1667, 0.1667, 0.1659], ["Ga", 0.3333, 0.5, 0.1659], ["Ga", 0.5, 0.8333, 0.1659], ["Ga", 0.5, 0.3333, 0.1659], ["Ga", 0.6667, 0.6667, 0.1659], ["Ga", 0.8333, 1.0, 0.1659], ["Ga", 0.6667, 0.1667, 0.1659], ["Ga", 0.8333, 0.5, 0.1659], ["Ga", 0.0, 0.8333, 0.1659], ["Ga", 1.0, 0.3333, 0.1659], ["N", 0.0, 0.5, 0.1795], ["N", 0.1667, 0.8333, 0.1795], ["N", 0.0, 0.0, 0.1795], ["N", 0.1667, 0.3333, 0.1795], ["N", 0.3333, 0.6667, 0.1795], ["N", 0.3333, 0.1667, 0.1795], ["N", 0.5, 0.5, 0.1795], ["N", 0.6667, 0.8333, 0.1795], ["N", 0.5, 0.0, 0.1795], ["N", 0.6667, 0.3333, 0.1795], ["N", 0.8333, 0.6667, 0.1795], ["N", 0.8333, 0.1667, 0.1795], ["Ga", 0.0, 0.5, 0.2212], ["Ga", 0.1667, 0.8333, 0.2212], ["Ga", 0.0, 0.0, 0.2212], ["Ga", 0.1667, 0.3333, 0.2212], ["Ga", 0.3333, 0.6667, 0.2212], ["Ga", 0.3333, 0.1667, 0.2212], ["Ga", 0.5, 0.5, 0.2212], ["Ga", 0.6667, 0.8333, 0.2212], ["Ga", 0.5, 0.0, 0.2212], ["Ga", 0.6667, 0.3333, 0.2212], ["Ga", 0.8333, 0.6667, 0.2212], ["Ga", 0.8333, 0.1667, 0.2212], ["N", 0.1667, 0.6667, 0.2348], ["N", 0.3333, 1.0, 0.2348], ["N", 0.1667, 0.1667, 0.2348], ["N", 0.3333, 0.5, 0.2348], ["N", 0.5, 0.8333, 0.2348], ["N", 0.5, 0.3333, 0.2348], ["N", 0.6667, 0.6667, 0.2348], ["N", 0.8333, 1.0, 0.2348], ["N", 0.6667, 0.1667, 0.2348], ["N", 0.8333, 0.5, 0.2348], ["N", 0.0, 0.8333, 0.2348], ["N", 1.0, 0.3333, 0.2348], ["H", 0.3333, 1.0, 0.2565], ["H", 0.1667, 0.1667, 0.2565], ["H", 0.3333, 0.5, 0.2565], ["H", 0.5, 0.8333, 0.2565], ["H", 0.6667, 0.6667, 0.2565], ["H", 0.6667, 0.1667, 0.2565], ["H", 0.8333, 0.5, 0.2565], ["H", 0.0, 0.8333, 0.2565], ["H", 1.0, 0.3333, 0.2565], ["O", 0.1584, 0.8273, 0.7407], ["O", 0.5388, 0.6211, 0.8615], ["O", 0.2315, 0.6884, 0.774], ["Sc", 0.0402, 0.1255, 0.7744], ["Sc", 0.9132, 0.5695, 0.8819], ["Sc", 0.6085, 0.5334, 0.8341], ["Sc", 0.8248, 0.3209, 0.9375], ["O", 0.1315, 0.8035, 0.957], ["O", 0.7947, 0.5418, 0.8477], ["Si", 0.6654, 0.4936, 0.6483], ["Sc", 0.1492, 0.6848, 0.7111], ["Sc", 0.2183, 0.6857, 0.8227], ["O", 0.5113, 0.1341, 0.6869], ["Sc", 0.8172, 0.5231, 0.7657], ["N", 0.3346, 0.8631, 0.6903], ["O", 0.9861, 0.6634, 0.6886], ["O", 0.4467, 0.4656, 0.8067], ["Sc", 0.3244, 0.9914, 0.6582], ["Sc", 0.7935, 0.833, 0.7625], ["N", 0.387, 0.0989, 0.7331], ["N", 0.1326, 0.2296, 0.8123], ["O", 0.5203, 0.9378, 0.7305], ["N", 0.5488, 0.738, 0.7593], ["N", 0.6537, 0.8716, 0.9597], ["N", 0.2437, 0.9074, 0.7995], ["Sc", 0.054, 0.4462, 0.7657], ["O", 0.5176, 0.5327, 0.9607], ["O", 0.7921, 0.7816, 0.8423], ["O", 0.2733, 0.6355, 0.8605], ["N", 0.3046, 0.3449, 0.6913], ["O", 0.0039, 0.9972, 0.6361], ["O", 0.2951, 0.4957, 0.9043], ["Sc", 0.8295, 0.4633, 0.7058], ["N", 0.6663, 0.349, 0.638], ["Sc", 0.4637, 0.8473, 0.7802], ["Sc", 0.6797, 0.1872, 0.6598], ["O", 0.5054, 0.8245, 0.902], ["O", 0.4917, 0.1039, 0.9164], ["Si", 0.5672, 0.8143, 0.7266], ["Si", 0.4334, 0.0027, 0.7119], ["N", 0.4292, 0.8268, 0.8222], ["O", 0.6637, 0.4996, 0.6836], ["Sc", 0.6761, 0.5149, 0.9375], ["Sc", 0.4514, 0.4677, 0.8919], ["O", 0.1772, 0.1963, 0.7398], ["Sc", 0.5349, 0.5488, 0.7704], ["N", 0.6433, 0.3129, 0.9581], ["O", 0.9151, 0.7283, 0.8998], ["O", 0.9866, 0.9977, 0.9619], ["Sc", 0.4918, 0.7719, 0.8588], ["Sc", 0.834, 0.9887, 0.6568], ["Sc", 0.152, 0.6456, 0.9404], ["O", 0.1041, 0.4657, 0.811], ["O", 0.0414, 0.5086, 0.6329], ["O", 0.8303, 0.6729, 0.9603], ["O", 0.3097, 0.1487, 0.6371], ["Si", 0.1755, 0.648, 0.6474], ["N", 0.6666, 0.3675, 0.7366], ["O", 0.788, 0.4462, 0.9111], ["O", 0.9965, 0.9456, 0.7544], ["Sc", 0.8739, 0.9933, 0.8337], ["Sc", 0.5391, 0.1978, 0.7659], ["O", 0.9875, 0.1588, 0.6828], ["O", 0.7432, 0.9097, 0.7259], ["Sc", 0.8459, 0.1389, 0.7131], ["O", 0.8338, 0.9921, 0.7921], ["O", 0.9959, 0.6842, 0.7852], ["O", 0.8959, 0.2061, 0.8298], ["Sc", 0.7947, 0.1744, 0.7912], ["O", 0.4283, 0.4091, 0.7398], ["Sc", 0.0043, 0.3397, 0.6621], ["O", 0.8076, 0.64, 0.6366], ["Sc", 0.9934, 0.8088, 0.6624], ["Sc", 0.9695, 0.8401, 0.9367], ["Sc", 0.8327, 0.0309, 0.9416], ["O", 0.0283, 0.937, 0.8219], ["O", 0.5241, 0.5072, 0.6386], ["O", 0.9321, 0.2163, 0.7551], ["O", 0.8456, 0.3742, 0.783], ["O", 0.1998, 0.4463, 0.7374], ["O", 0.3228, 0.6688, 0.9597], ["Sc", 0.1727, 0.1726, 0.6631], ["Sc", 0.362, 0.5165, 0.6681], ["O", 0.3537, 0.1495, 0.96], ["Si", 0.156, 0.7872, 0.7742], ["O", 0.4998, 0.0038, 0.6368], ["O", 0.1575, 0.9954, 0.6837], ["O", 0.1752, 0.5649, 0.6774], ["O", 0.11, 0.3662, 0.8626], ["Sc", 0.9035, 0.7115, 0.8225], ["O", 0.7911, 0.156, 0.9138], ["N", 0.2925, 0.0652, 0.8485], ["O", 0.0945, 0.7614, 0.8439], ["O", 0.8469, 0.839, 0.6793], ["O", 0.4793, 0.3249, 0.916], ["O", 0.8696, 0.202, 0.9653], ["O", 0.8477, 0.1829, 0.6357], ["O", 0.8772, 0.9307, 0.9117], ["O", 0.4646, 0.3543, 0.8584], ["Sc", 0.7594, 0.783, 0.8847], ["O", 0.5614, 0.1106, 0.8597], ["O", 0.7078, 0.9363, 0.8638], ["O", 0.9973, 0.4912, 0.9603], ["N", 0.8452, 0.302, 0.6894], ["O", 0.1828, 0.3444, 0.639], ["O", 0.6558, 0.8494, 0.6356], ["O", 0.3329, 0.673, 0.6361], ["Sc", 0.457, 0.0416, 0.822], ["Si", 0.4893, 0.2148, 0.9393], ["Sc", 0.5091, 0.7099, 0.9373], ["Sc", 0.4991, 0.3067, 0.7111], ["Sc", 0.1656, 0.0097, 0.7281], ["Si", 0.1679, 0.9288, 0.8302], ["O", 0.6169, 0.6261, 0.912], ["Sc", 0.3316, 0.2602, 0.823], ["Si", 0.2693, 0.3553, 0.727], ["O", 0.7548, 0.6572, 0.7393], ["O", 0.9817, 0.5331, 0.7366], ["Si", 0.0656, 0.3205, 0.8286], ["O", 0.4614, 0.2211, 0.801], ["O", 0.7243, 0.6158, 0.7938], ["N", 0.1653, 0.7949, 0.6387], ["O", 0.0836, 0.5461, 0.9001], ["Sc", 0.6271, 0.0334, 0.8917], ["Sc", 0.5139, 0.8519, 0.6641], ["N", 0.5147, 0.7086, 0.6959], ["Sc", 0.4457, 0.1764, 0.8781], ["Sc", 0.702, 0.6928, 0.7018], ["O", 0.6882, 0.0166, 0.6804], ["N", 0.587, 0.0646, 0.7861], ["Si", 0.1887, 0.507, 0.8822]]}, "definitions": "The barrier for holes is the channel's valence edge less the insulator's, and that for electrons is the insulator's conduction edge less the channel's. By our own rule, the glass's valence edge passes over one filled level for every 20 anions, which in oxides usually puts it 0.2 to 0.7 eV under the highest, and with nitrogen can put it further. Its conduction edge passes over up to as many empty levels that are spread over fewer than ten atoms.", "run_times": ["r²SCAN and HSE06 on the channel's crystal (4 atoms): 11 s on 16 vCPUs (Intel Xeon).", "melt, quench and vibrations of the glass with PET-MAD, 6 runs (110 atoms): 986 to 1,568 s each on 4 vCPUs (AMD EPYC, Intel Xeon).", "r²SCAN relaxation of the glass in the DFT code, 6 runs (110 atoms): 119 to 1,119 s each on 16 vCPUs (AMD EPYC, Intel Xeon).", "levels of the glass in the DFT code, once with HSE06 and twice with dielectric-dependent PBE0, 6 runs (110 atoms): 229 to 395 s each on 16 vCPUs (AMD EPYC, Intel Xeon).", "melt and quench of the insulator on the channel with PET-MAD, 10 runs (299 atoms): 839 to 1,743 s each on 16 vCPUs (AMD EPYC, Intel Xeon).", "r²SCAN relaxation of the stack in the DFT code, 10 runs (389 atoms): 345 to 870 s each on 16 vCPUs (AMD EPYC, Intel Xeon)."]}